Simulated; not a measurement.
{"material": "amorphous Si₀.₆Sr₀.₄O₀.₉₇N₀.₄₂ on InGaSb₂", "family": "amorphous insulators on silicon, germanium and other cubic channels", "design": {"channel": "InGaSb2", "host": "Si", "guest": "Sr", "share": 0.4, "nitrogen": 0.3}, "what": "one periodic stack of amorphous Si₀.₆Sr₀.₄O₀.₉₇N₀.₄₂ and InGaSb₂(001), with two interfaces", "formula": "Ga24In24Sr31N36O83Sb40Si47", "method": "A stack is periodic, with two abrupt interfaces on InGaSb₂(001), and has no native oxide, interlayer, hydrogen or fixed charge. Both of the channel's faces end in Ga and In. The insulator has just enough extra anions to take the electrons of the faces' cut bonds. The channel is an unstrained, ordered cell of eight atoms, and not a random alloy. The insulator was melted and quenched between the faces by the learned potential PET-MAD, with every mass set to 25 u, under restraints that keep the channel whole, its back bonds free of anions, the anions apart and the film unpolarised. Then r²SCAN relaxed it for up to about eight steps at one k-point, with the channel's inner planes held, and lined up the two sides by the potentials at their atoms. The insulator's edges are medians over 6 cells of the glass alone, which PET-MAD quenched and r²SCAN relaxed. They are from PBE0 with 1/ε∞ of exact exchange, in one snapshot of PET-MAD's zero-point and 300 K vibrations. The channel's edges are HSE06's at r²SCAN's lattice, with the valence edge raised as spin–orbit coupling raises r²SCAN's. The code is our DFT code, but for the channel's lattice and spin–orbit shift and the glass's ε∞, which are VASP's.", "check_against_measurements": {"summary": "This method failed its check, against internal photoemission from one group on 12 channels and photoemission from seven groups on silicon. Between channels, a change in the insulator's conduction edge over the channel's valence edge was 0.68 eV off (root mean square), where 0.5 was allowed and predicting no change gives 0.70. A change of insulator was 0.69 eV off for electrons, against 0.64, and 0.87 for holes, against 0.92. Without silica, both were about twice as far off as predicting no change. Against internal photoemission, the conduction edges of insulators other than silica lay 0.5 eV too low on silicon, on average, and 0.5 eV too high on germanium. Barriers for holes were 0.7 eV too high on average, and Al₂O₃'s and HfO₂'s on silicon 0.9 to 2.3 eV too high. Nine of the alloy channels weren't compared, SiGe among them. The channel's gap, which the barrier for electrons subtracts, is unchecked, as are the density, the permittivity and the bonds.", "properties": {}}, "caveats": ["The potential feels no long-range field, and it sets where the ions near the interface end up, and so the interface's dipole. Melting eight pairs again in r²SCAN moved their mean barriers by up to 0.7 eV, and the standard errors leave that out.", "A stack has a gap if r²SCAN gives it over 0.3 eV at its one k-point. The others are averaged in, and the mean is unsound if they are the majority.", "By our own rule, a cell is partly crystallised if its cations' strongest Bragg peak is over half a perfect crystal's. Glassy ones have 0.15 to 0.4 of it, and some lie between.", "The hybrid's gaps of these glasses can miss those of real films by about 2 eV either way. Silica's is 9.9 eV against a measured 8.9 (Afanas'ev and Stesmans, 2000)."], "caution": "Some of these results are doubtful; see the notes after them.", "this_stack": {"electron_barrier_ev": 3.251, "hole_barrier_ev": 2.455, "r2scan_gap_at_one_k_point_ev": 0.881}, "mean_of_all_stacks": {"electron_barrier_ev": 3.339, "hole_barrier_ev": 2.367, "percent_with_a_gap": 60.0}, "partly_crystallised": false, "strongest_bragg_peak_of_the_cations": 0.15, "mean_atom_of_the_channel_faces": {"bonds_to_insulator_anions": 2.0, "bonds_to_insulator_cations": 0.25, "bonds_along_the_face": 0.0, "share_with_under_four_bonds": 0.25}, "largest_force_left_ev_angstrom": 0.691, "quench_ps": 13.8, "structure_from_learned_potential": {"lattice_angstrom": [[12.697, 0.0, 0.0], [0.0, 12.697, 0.0], [0.0, 0.0, 36.385]], "sites_fractional": [["Ga", 0.0184, 0.0179, 0.4304], ["In", 0.2132, 0.209, 0.4425], ["Ga", 0.0592, 0.5537, 0.4386], ["In", 0.3191, 0.7911, 0.4343], ["Ga", 0.4793, 0.0127, 0.4291], ["In", 0.722, 0.2053, 0.4333], ["Ga", 0.5132, 0.5389, 0.4182], ["In", 0.7852, 0.8306, 0.4444], ["Sb", 0.1081, 0.372, 0.4002], ["Sb", 0.3646, 0.1376, 0.389], ["Sb", 0.1283, 0.8675, 0.3963], ["Sb", 0.3772, 0.6429, 0.3812], ["Sb", 0.62, 0.3746, 0.3937], ["Sb", 0.8853, 0.1286, 0.3885], ["Sb", 0.6185, 0.8837, 0.3944], ["Sb", 0.8902, 0.6471, 0.4011], ["Ga", 0.0035, 0.2584, 0.349], ["In", 0.2456, 0.9963, 0.3485], ["Ga", 0.0039, 0.7532, 0.3502], ["In", 0.2382, 0.4867, 0.3498], ["Ga", 0.497, 0.2521, 0.3486], ["In", 0.7501, 0.9993, 0.3475], ["Ga", 0.5132, 0.7598, 0.3455], ["In", 0.7619, 0.5121, 0.3518], ["Sb", 0.1164, 0.125, 0.3054], ["Sb", 0.3836, 0.375, 0.3054], ["Sb", 0.1164, 0.625, 0.3054], ["Sb", 0.3836, 0.875, 0.3054], ["Sb", 0.6164, 0.125, 0.3054], ["Sb", 0.8836, 0.375, 0.3054], ["Sb", 0.6164, 0.625, 0.3054], ["Sb", 0.8836, 0.875, 0.3054], ["Ga", 0.0, 0.0, 0.2617], ["In", 0.25, 0.25, 0.2617], ["Ga", 0.0, 0.5, 0.2617], ["In", 0.25, 0.75, 0.2617], ["Ga", 0.5, 0.0, 0.2617], ["In", 0.75, 0.25, 0.2617], ["Ga", 0.5, 0.5, 0.2617], ["In", 0.75, 0.75, 0.2617], ["Sb", 0.1164, 0.375, 0.2181], ["Sb", 0.3836, 0.125, 0.2181], ["Sb", 0.1164, 0.875, 0.2181], ["Sb", 0.3836, 0.625, 0.2181], ["Sb", 0.6164, 0.375, 0.2181], ["Sb", 0.8836, 0.125, 0.2181], ["Sb", 0.6164, 0.875, 0.2181], ["Sb", 0.8836, 0.625, 0.2181], ["Ga", 0.0, 0.25, 0.1745], ["In", 0.25, 0.0, 0.1745], ["Ga", 0.0, 0.75, 0.1745], ["In", 0.25, 0.5, 0.1745], ["Ga", 0.5, 0.25, 0.1745], ["In", 0.75, 0.0, 0.1745], ["Ga", 0.5, 0.75, 0.1745], ["In", 0.75, 0.5, 0.1745], ["Sb", 0.1164, 0.125, 0.1309], ["Sb", 0.3836, 0.375, 0.1309], ["Sb", 0.1164, 0.625, 0.1309], ["Sb", 0.3836, 0.875, 0.1309], ["Sb", 0.6164, 0.125, 0.1309], ["Sb", 0.8836, 0.375, 0.1309], ["Sb", 0.6164, 0.625, 0.1309], ["Sb", 0.8836, 0.875, 0.1309], ["Ga", 0.0033, 0.9989, 0.0869], ["In", 0.2493, 0.2477, 0.0856], ["Ga", 0.9916, 0.5087, 0.0892], ["In", 0.2534, 0.7498, 0.0836], ["Ga", 0.4954, 0.9999, 0.087], ["In", 0.7558, 0.2452, 0.0873], ["Ga", 0.4902, 0.5089, 0.0881], ["In", 0.7579, 0.7431, 0.0854], ["Sb", 0.1109, 0.3947, 0.0462], ["Sb", 0.3595, 0.0984, 0.042], ["Sb", 0.0851, 0.8488, 0.0438], ["Sb", 0.3916, 0.623, 0.0358], ["Sb", 0.6117, 0.3802, 0.0495], ["Sb", 0.9015, 0.1371, 0.0423], ["Sb", 0.6061, 0.8557, 0.0444], ["Sb", 0.8605, 0.5907, 0.0409], ["Ga", 0.976, 0.3224, 0.9971], ["In", 0.2006, 0.9586, 0.9936], ["Ga", 0.977, 0.6791, 0.9894], ["In", 0.203, 0.5458, 0.9983], ["Ga", 0.4814, 0.2507, 0.0187], ["In", 0.738, 0.0102, 0.0195], ["Ga", 0.5485, 0.7085, 0.9895], ["In", 0.7091, 0.4584, 0.9861], ["O", 0.5824, 0.6357, 0.8175], ["O", 0.4956, 0.9962, 0.5692], ["Sr", 0.2876, 0.1226, 0.9088], ["Si", 0.4029, 0.7511, 0.9157], ["Si", 0.2491, 0.0189, 0.5824], ["O", 0.1069, 0.9285, 0.8456], ["O", 0.2432, 0.9206, 0.5528], ["N", 0.9951, 0.4554, 0.5247], ["O", 0.5942, 0.5112, 0.8757], ["Si", 0.6215, 0.3316, 0.7654], ["N", 0.6903, 0.3104, 0.7283], ["Si", 0.9692, 0.4934, 0.7272], ["N", 0.8197, 0.0879, 0.784], ["N", 0.0259, 0.3732, 0.7268], ["O", 0.4055, 0.5877, 0.6351], ["Si", 0.9467, 0.3037, 0.6209], ["Si", 0.6774, 0.675, 0.6396], ["N", 0.9153, 0.524, 0.7684], ["Si", 0.5533, 0.1154, 0.9568], ["Sr", 0.1871, 0.2572, 0.6073], ["N", 0.3394, 0.7001, 0.4832], ["Si", 0.1332, 0.0332, 0.8225], ["Si", 0.8878, 0.9426, 0.5046], ["O", 0.3453, 0.9019, 0.7497], ["Sr", 0.8656, 0.2671, 0.7529], ["Sr", 0.1367, 0.7917, 0.5251], ["Si", 0.0231, 0.3291, 0.5359], ["O", 0.5986, 0.1677, 0.9166], ["Si", 0.646, 0.2965, 0.6856], ["O", 0.1322, 0.0722, 0.5907], ["O", 0.8755, 0.6918, 0.9496], ["Sr", 0.8773, 0.7916, 0.5772], ["N", 0.714, 0.188, 0.489], ["O", 0.7732, 0.5515, 0.914], ["Si", 0.2895, 0.1875, 0.8079], ["N", 0.4852, 0.6319, 0.537], ["O", 0.517, 0.1549, 0.5224], ["O", 0.0146, 0.0865, 0.8122], ["O", 0.8553, 0.0601, 0.5196], ["N", 0.223, 0.2938, 0.6999], ["N", 0.7506, 0.571, 0.6384], ["O", 0.2085, 0.4415, 0.9538], ["O", 0.4607, 0.327, 0.9011], ["O", 0.4825, 0.9444, 0.6639], ["Si", 0.0566, 0.5703, 0.5241], ["O", 0.9098, 0.7404, 0.7698], ["O", 0.4922, 0.0836, 0.7275], ["O", 0.8706, 0.1216, 0.7014], ["Si", 0.5228, 0.6052, 0.8547], ["Si", 0.5057, 0.1142, 0.7688], ["N", 0.7531, 0.8832, 0.77], ["Si", 0.4554, 0.1142, 0.5627], ["Sr", 0.6424, 0.044, 0.8595], ["N", 0.7667, 0.9886, 0.6541], ["Sr", 0.8012, 0.2071, 0.9417], ["Si", 0.8322, 0.8735, 0.6617], ["Sr", 0.441, 0.135, 0.6672], ["O", 0.0937, 0.733, 0.8971], ["Si", 0.9693, 0.6302, 0.7898], ["Si", 0.6952, 0.4592, 0.8971], ["N", 0.4946, 0.1973, 0.5963], ["O", 0.8455, 0.3587, 0.98], ["Sr", 0.5986, 0.8971, 0.6126], ["Si", 0.8086, 0.4703, 0.6583], ["Sr", 0.066, 0.2563, 0.8608], ["Si", 0.6074, 0.1017, 0.494], ["Si", 0.5997, 0.6703, 0.5553], ["O", 0.6023, 0.0396, 0.7879], ["Si", 0.7583, 0.2964, 0.839], ["Sr", 0.5019, 0.3516, 0.8362], ["Sr", 0.9655, 0.5828, 0.8956], ["O", 0.1121, 0.0889, 0.4591], ["Si", 0.8102, 0.7907, 0.7424], ["Si", 0.371, 0.9027, 0.6464], ["O", 0.0179, 0.6208, 0.4811], ["O", 0.7131, 0.7467, 0.9097], ["O", 0.7058, 0.6024, 0.5471], ["Si", 0.6126, 0.7994, 0.888], ["O", 0.6673, 0.0847, 0.9751], ["O", 0.7185, 0.3759, 0.66], ["Si", 0.8835, 0.1032, 0.8245], ["O", 0.7361, 0.931, 0.5671], ["O", 0.2633, 0.5481, 0.7438], ["N", 0.19, 0.7526, 0.7298], ["N", 0.9407, 0.2458, 0.5132], ["Sr", 0.351, 0.5252, 0.5724], ["Si", 0.2587, 0.5862, 0.4867], ["O", 0.2696, 0.0783, 0.7226], ["O", 0.0842, 0.1158, 0.9025], ["O", 0.5823, 0.9078, 0.9114], ["O", 0.5224, 0.3146, 0.6783], ["O", 0.8735, 0.2009, 0.6179], ["O", 0.5582, 0.1217, 0.4514], ["Si", 0.2045, 0.1879, 0.727], ["O", 0.7577, 0.2456, 0.5545], ["N", 0.3791, 0.0957, 0.7886], ["O", 0.1766, 0.8617, 0.945], ["O", 0.9872, 0.9066, 0.529], ["O", 0.7704, 0.4033, 0.866], ["O", 0.3533, 0.3599, 0.6171], ["O", 0.4112, 0.5467, 0.8452], ["O", 0.2165, 0.2974, 0.9053], ["O", 0.6955, 0.0343, 0.7242], ["Si", 0.7522, 0.6599, 0.9401], ["Si", 0.1627, 0.6315, 0.7453], ["N", 0.5885, 0.6855, 0.6023], ["O", 0.2992, 0.8517, 0.6797], ["Sr", 0.428, 0.879, 0.5221], ["O", 0.5405, 0.2365, 0.7794], ["Sr", 0.1582, 0.7528, 0.8359], ["Sr", 0.8261, 0.8243, 0.8292], ["O", 0.0113, 0.3195, 0.5824], ["Si", 0.4467, 0.6166, 0.4942], ["N", 0.6632, 0.6255, 0.9722], ["O", 0.7179, 0.3483, 0.7981], ["Si", 0.1316, 0.3619, 0.9307], ["Sr", 0.7199, 0.5584, 0.7755], ["N", 0.7953, 0.841, 0.5037], ["O", 0.9492, 0.0799, 0.9531], ["O", 0.3987, 0.9204, 0.4555], ["Si", 0.6872, 0.8942, 0.5276], ["Si", 0.4805, 0.6872, 0.6327], ["Sr", 0.1796, 0.408, 0.7732], ["O", 0.0783, 0.1663, 0.7169], ["N", 0.1049, 0.6254, 0.7875], ["O", 0.6758, 0.1737, 0.67], ["Si", 0.7222, 0.0108, 0.7679], ["O", 0.3156, 0.235, 0.4867], ["O", 0.6562, 0.2326, 0.8518], ["O", 0.325, 0.3046, 0.8195], ["Sr", 0.4822, 0.3334, 0.4965], ["O", 0.9393, 0.6561, 0.8331], ["N", 0.3108, 0.9962, 0.6226], ["N", 0.0412, 0.2792, 0.6523], ["Sr", 0.4388, 0.5944, 0.7724], ["O", 0.3798, 0.8769, 0.9046], ["N", 0.1891, 0.5889, 0.5258], ["N", 0.3163, 0.1225, 0.555], ["O", 0.5407, 0.5902, 0.4642], ["O", 0.3632, 0.3214, 0.5485], ["Sr", 0.0116, 0.9419, 0.9044], ["Si", 0.4718, 0.9126, 0.9362], ["Si", 0.3103, 0.801, 0.7213], ["Sr", 0.0626, 0.0934, 0.5268], ["O", 0.1671, 0.0942, 0.9654], ["O", 0.7211, 0.7037, 0.7336], ["N", 0.8751, 0.2327, 0.8377], ["O", 0.8544, 0.0127, 0.8555], ["O", 0.9942, 0.6634, 0.5476], ["Si", 0.0826, 0.2948, 0.695], ["O", 0.2028, 0.5652, 0.447], ["Si", 0.756, 0.0807, 0.6878], ["O", 0.0632, 0.4263, 0.9], ["Sr", 0.5644, 0.859, 0.7191], ["Sr", 0.0408, 0.7518, 0.6835], ["O", 0.3672, 0.5073, 0.4916], ["N", 0.0487, 0.275, 0.954], ["Si", 0.2993, 0.0147, 0.761], ["Sr", 0.7089, 0.1269, 0.6001], ["N", 0.4532, 0.0316, 0.9522], ["O", 0.8837, 0.416, 0.6263], ["O", 0.7505, 0.784, 0.6405], ["O", 0.8772, 0.4986, 0.6946], ["Sr", 0.3251, 0.4576, 0.8999], ["Sr", 0.3749, 0.4333, 0.6775], ["Si", 0.5535, 0.2925, 0.9285], ["Sr", 0.9692, 0.0107, 0.7451], ["N", 0.1514, 0.2748, 0.5345], ["Sr", 0.9853, 0.0722, 0.6427], ["N", 0.6184, 0.9738, 0.5007], ["O", 0.064, 0.5839, 0.7157], ["O", 0.5708, 0.7023, 0.6669], ["Sr", 0.8404, 0.588, 0.5034], ["N", 0.6572, 0.3783, 0.932], ["Sr", 0.7093, 0.4262, 0.5841], ["O", 0.523, 0.408, 0.5748], ["O", 0.9407, 0.8659, 0.6362], ["O", 0.1824, 0.9945, 0.7814], ["N", 0.5037, 0.7095, 0.8857], ["O", 0.6096, 0.7933, 0.5386], ["Si", 0.8211, 0.1957, 0.5199], ["Si", 0.2752, 0.2362, 0.53], ["N", 0.1104, 0.6577, 0.9673], ["Si", 0.0593, 0.141, 0.946], ["N", 0.4634, 0.7877, 0.9564], ["O", 0.4147, 0.7303, 0.7271], ["Si", 0.1661, 0.7374, 0.9342], ["O", 0.5532, 0.4395, 0.7695], ["O", 0.4153, 0.7957, 0.6228], ["N", 0.8754, 0.8421, 0.7048], ["N", 0.2147, 0.1256, 0.8394], ["O", 0.9153, 0.9471, 0.4595], ["Si", 0.4432, 0.3169, 0.5884], ["O", 0.2095, 0.2161, 0.7714], ["O", 0.2894, 0.6875, 0.9188], ["N", 0.5098, 0.2401, 0.9695], ["O", 0.6537, 0.8467, 0.8505]]}, "structure_after_r2scan": {"lattice_angstrom": [[12.697, 0.0, 0.0], [0.0, 12.697, 0.0], [0.0, 0.0, 36.385]], "sites_fractional": [["Ga", 0.0251, 0.0159, 0.43], ["In", 0.196, 0.2236, 0.456], ["Ga", 0.0609, 0.5122, 0.4548], ["In", 0.3221, 0.7858, 0.4349], ["Ga", 0.4764, 0.0128, 0.4296], ["In", 0.7207, 0.2067, 0.4323], ["Ga", 0.5147, 0.5307, 0.4195], ["In", 0.7866, 0.826, 0.4415], ["Sb", 0.1069, 0.3665, 0.4018], ["Sb", 0.3575, 0.1458, 0.3935], ["Sb", 0.1336, 0.8659, 0.3961], ["Sb", 0.3814, 0.6386, 0.3819], ["Sb", 0.6178, 0.3693, 0.3918], ["Sb", 0.8877, 0.128, 0.3897], ["Sb", 0.6171, 0.886, 0.3945], ["Sb", 0.8904, 0.6415, 0.4023], ["Ga", 0.0018, 0.2561, 0.3489], ["In", 0.2516, 0.0015, 0.3498], ["Ga", 0.0027, 0.751, 0.3515], ["In", 0.2376, 0.486, 0.3513], ["Ga", 0.4901, 0.2441, 0.3487], ["In", 0.7515, 0.0003, 0.3479], ["Ga", 0.5146, 0.7604, 0.346], ["In", 0.7616, 0.5143, 0.3528], ["Sb", 0.1164, 0.125, 0.3054], ["Sb", 0.3836, 0.375, 0.3054], ["Sb", 0.1164, 0.625, 0.3054], ["Sb", 0.3836, 0.875, 0.3054], ["Sb", 0.6164, 0.125, 0.3054], ["Sb", 0.8836, 0.375, 0.3054], ["Sb", 0.6164, 0.625, 0.3054], ["Sb", 0.8836, 0.875, 0.3054], ["Ga", 0.0, 0.0, 0.2617], ["In", 0.25, 0.25, 0.2617], ["Ga", 0.0, 0.5, 0.2617], ["In", 0.25, 0.75, 0.2617], ["Ga", 0.5, 0.0, 0.2617], ["In", 0.75, 0.25, 0.2617], ["Ga", 0.5, 0.5, 0.2617], ["In", 0.75, 0.75, 0.2617], ["Sb", 0.1164, 0.375, 0.2181], ["Sb", 0.3836, 0.125, 0.2181], ["Sb", 0.1164, 0.875, 0.2181], ["Sb", 0.3836, 0.625, 0.2181], ["Sb", 0.6164, 0.375, 0.2181], ["Sb", 0.8836, 0.125, 0.2181], ["Sb", 0.6164, 0.875, 0.2181], ["Sb", 0.8836, 0.625, 0.2181], ["Ga", 0.0, 0.25, 0.1745], ["In", 0.25, 0.0, 0.1745], ["Ga", 0.0, 0.75, 0.1745], ["In", 0.25, 0.5, 0.1745], ["Ga", 0.5, 0.25, 0.1745], ["In", 0.75, 0.0, 0.1745], ["Ga", 0.5, 0.75, 0.1745], ["In", 0.75, 0.5, 0.1745], ["Sb", 0.1164, 0.125, 0.1309], ["Sb", 0.3836, 0.375, 0.1309], ["Sb", 0.1164, 0.625, 0.1309], ["Sb", 0.3836, 0.875, 0.1309], ["Sb", 0.6164, 0.125, 0.1309], ["Sb", 0.8836, 0.375, 0.1309], ["Sb", 0.6164, 0.625, 0.1309], ["Sb", 0.8836, 0.875, 0.1309], ["Ga", 0.0047, 0.9974, 0.087], ["In", 0.2517, 0.2447, 0.0851], ["Ga", 0.995, 0.5052, 0.0886], ["In", 0.2533, 0.7487, 0.0833], ["Ga", 0.4974, 0.9972, 0.0863], ["In", 0.7562, 0.2446, 0.087], ["Ga", 0.4908, 0.5075, 0.0873], ["In", 0.7577, 0.7428, 0.0849], ["Sb", 0.1126, 0.3894, 0.0452], ["Sb", 0.3594, 0.0926, 0.0405], ["Sb", 0.0811, 0.8437, 0.0435], ["Sb", 0.3924, 0.6234, 0.0349], ["Sb", 0.6109, 0.3768, 0.0482], ["Sb", 0.9055, 0.1377, 0.0421], ["Sb", 0.6109, 0.8564, 0.0419], ["Sb", 0.862, 0.5879, 0.0407], ["Ga", 0.9762, 0.3107, 0.9968], ["In", 0.2004, 0.951, 0.9931], ["Ga", 0.9803, 0.6747, 0.9884], ["In", 0.2061, 0.5397, 0.9975], ["Ga", 0.4819, 0.2447, 0.0171], ["In", 0.746, 0.0101, 0.0165], ["Ga", 0.5538, 0.705, 0.9887], ["In", 0.712, 0.4525, 0.9849], ["O", 0.5884, 0.6261, 0.8154], ["O", 0.5103, 0.9893, 0.5706], ["Sr", 0.2873, 0.1032, 0.9085], ["Si", 0.4073, 0.7466, 0.9142], ["Si", 0.2617, 0.0093, 0.5819], ["O", 0.1109, 0.918, 0.8436], ["O", 0.2518, 0.911, 0.5527], ["N", 0.0219, 0.45, 0.5124], ["O", 0.603, 0.5083, 0.8748], ["Si", 0.6343, 0.3191, 0.7643], ["N", 0.7043, 0.3058, 0.7268], ["Si", 0.9844, 0.4808, 0.7231], ["N", 0.8269, 0.0935, 0.7838], ["N", 0.0464, 0.3629, 0.7232], ["O", 0.4263, 0.58, 0.6364], ["Si", 0.9733, 0.2972, 0.6143], ["Si", 0.6983, 0.6646, 0.6378], ["N", 0.926, 0.5065, 0.7645], ["Si", 0.5585, 0.1122, 0.9554], ["Sr", 0.2145, 0.251, 0.6047], ["N", 0.3407, 0.6887, 0.4829], ["Si", 0.1415, 0.0224, 0.8207], ["Si", 0.8963, 0.9368, 0.5015], ["O", 0.3573, 0.8879, 0.749], ["Sr", 0.8802, 0.2648, 0.7497], ["Sr", 0.1517, 0.787, 0.52], ["Si", 0.0399, 0.3228, 0.5279], ["O", 0.6, 0.1636, 0.9149], ["Si", 0.6611, 0.2858, 0.684], ["O", 0.1477, 0.0688, 0.5906], ["O", 0.879, 0.6876, 0.9492], ["Sr", 0.8994, 0.7985, 0.5777], ["N", 0.7216, 0.1851, 0.4881], ["O", 0.7799, 0.545, 0.9138], ["Si", 0.2988, 0.1737, 0.806], ["N", 0.4916, 0.641, 0.5375], ["O", 0.5304, 0.149, 0.5234], ["O", 0.0241, 0.0804, 0.8111], ["O", 0.8657, 0.0546, 0.5175], ["N", 0.243, 0.2796, 0.6978], ["N", 0.7634, 0.5549, 0.6362], ["O", 0.2139, 0.431, 0.9545], ["O", 0.4675, 0.3268, 0.8995], ["O", 0.4944, 0.934, 0.6636], ["Si", 0.0694, 0.569, 0.5256], ["O", 0.9219, 0.7217, 0.7691], ["O", 0.5056, 0.0666, 0.7265], ["O", 0.8827, 0.1122, 0.7001], ["Si", 0.5287, 0.5982, 0.853], ["Si", 0.518, 0.0993, 0.7678], ["N", 0.7941, 0.8856, 0.7706], ["Si", 0.4694, 0.1066, 0.5631], ["Sr", 0.6548, 0.0357, 0.8576], ["N", 0.7761, 0.9743, 0.6543], ["Sr", 0.8079, 0.2086, 0.9358], ["Si", 0.8506, 0.8644, 0.6612], ["Sr", 0.455, 0.1248, 0.6663], ["O", 0.0965, 0.7257, 0.8958], ["Si", 0.9816, 0.61, 0.7872], ["Si", 0.7015, 0.4535, 0.8961], ["N", 0.5038, 0.1918, 0.5968], ["O", 0.8485, 0.3541, 0.9791], ["Sr", 0.6163, 0.8884, 0.6128], ["Si", 0.8243, 0.453, 0.6541], ["Sr", 0.0789, 0.2477, 0.8592], ["Si", 0.6169, 0.0963, 0.4936], ["Si", 0.6112, 0.6676, 0.5543], ["O", 0.6153, 0.0237, 0.7869], ["Si", 0.7676, 0.288, 0.8387], ["Sr", 0.5102, 0.3435, 0.8342], ["Sr", 0.9734, 0.5704, 0.8948], ["O", 0.115, 0.0813, 0.4614], ["Si", 0.8301, 0.7844, 0.742], ["Si", 0.3842, 0.8914, 0.6455], ["O", 0.0399, 0.6336, 0.4844], ["O", 0.7166, 0.7396, 0.9085], ["O", 0.7113, 0.5948, 0.543], ["Si", 0.617, 0.7927, 0.886], ["O", 0.6745, 0.0872, 0.9734], ["O", 0.7361, 0.3569, 0.6564], ["Si", 0.893, 0.0973, 0.8241], ["O", 0.753, 0.9296, 0.5664], ["O", 0.2748, 0.5316, 0.7393], ["N", 0.205, 0.7382, 0.7298], ["N", 0.9505, 0.2412, 0.5094], ["Sr", 0.3657, 0.5254, 0.5738], ["Si", 0.2671, 0.5718, 0.4916], ["O", 0.2821, 0.0625, 0.7208], ["O", 0.0873, 0.1061, 0.9018], ["O", 0.5881, 0.9019, 0.9094], ["O", 0.5374, 0.3039, 0.6774], ["O", 0.9091, 0.1879, 0.6113], ["O", 0.5653, 0.1156, 0.4514], ["Si", 0.2181, 0.173, 0.7241], ["O", 0.7733, 0.2403, 0.5532], ["N", 0.3906, 0.0825, 0.7873], ["O", 0.1773, 0.8559, 0.9443], ["O", 0.9975, 0.8995, 0.5254], ["O", 0.7777, 0.396, 0.8657], ["O", 0.3731, 0.3616, 0.6171], ["O", 0.4184, 0.5367, 0.8443], ["O", 0.2238, 0.2816, 0.9072], ["O", 0.71, 0.0228, 0.7241], ["Si", 0.7562, 0.654, 0.9391], ["Si", 0.1745, 0.6152, 0.7423], ["N", 0.6065, 0.6762, 0.6015], ["O", 0.3111, 0.838, 0.6785], ["Sr", 0.4415, 0.8722, 0.523], ["O", 0.5552, 0.2215, 0.7779], ["Sr", 0.1543, 0.7386, 0.8324], ["Sr", 0.8356, 0.8057, 0.829], ["O", 0.039, 0.3211, 0.5754], ["Si", 0.4529, 0.6143, 0.4953], ["N", 0.6681, 0.6201, 0.9718], ["O", 0.7303, 0.3366, 0.7972], ["Si", 0.1387, 0.3505, 0.9309], ["Sr", 0.7291, 0.5472, 0.7687], ["N", 0.8049, 0.8343, 0.5024], ["O", 0.9478, 0.0738, 0.9514], ["O", 0.4048, 0.9126, 0.4565], ["Si", 0.7006, 0.8913, 0.5275], ["Si", 0.5011, 0.6794, 0.6328], ["Sr", 0.1939, 0.3928, 0.7708], ["O", 0.0937, 0.1544, 0.711], ["N", 0.1173, 0.6024, 0.7845], ["O", 0.6894, 0.1614, 0.6696], ["Si", 0.7391, 0.0056, 0.7678], ["O", 0.3418, 0.2244, 0.4856], ["O", 0.6643, 0.226, 0.8516], ["O", 0.3338, 0.2914, 0.8172], ["Sr", 0.5005, 0.3326, 0.5003], ["O", 0.9564, 0.6366, 0.8311], ["N", 0.3218, 0.9847, 0.6223], ["N", 0.0668, 0.28, 0.6471], ["Sr", 0.4446, 0.5832, 0.7714], ["O", 0.3853, 0.8735, 0.9042], ["N", 0.2013, 0.5849, 0.5317], ["N", 0.3299, 0.1113, 0.5544], ["O", 0.5447, 0.5847, 0.4649], ["O", 0.3663, 0.3121, 0.5502], ["Sr", 0.0112, 0.9342, 0.9017], ["Si", 0.4796, 0.9066, 0.9354], ["Si", 0.3241, 0.7874, 0.7202], ["Sr", 0.0659, 0.0835, 0.5291], ["O", 0.165, 0.0867, 0.9657], ["O", 0.7302, 0.7085, 0.7348], ["N", 0.8841, 0.2231, 0.8414], ["O", 0.8636, 0.0017, 0.8533], ["O", 0.9985, 0.6481, 0.5517], ["Si", 0.1045, 0.2877, 0.6907], ["O", 0.2076, 0.5261, 0.4557], ["Si", 0.7686, 0.0682, 0.6871], ["O", 0.0793, 0.4182, 0.8984], ["Sr", 0.5751, 0.8539, 0.7188], ["Sr", 0.0679, 0.7503, 0.6801], ["O", 0.3797, 0.5009, 0.498], ["N", 0.0497, 0.2676, 0.953], ["Si", 0.3106, 0.001, 0.7597], ["Sr", 0.7339, 0.1202, 0.5993], ["N", 0.4621, 0.0237, 0.9532], ["O", 0.8995, 0.4026, 0.6211], ["O", 0.7771, 0.7704, 0.6382], ["O", 0.8902, 0.4763, 0.6915], ["Sr", 0.3261, 0.4475, 0.898], ["Sr", 0.3925, 0.4265, 0.6785], ["Si", 0.5575, 0.2889, 0.9271], ["Sr", 0.9744, 0.9987, 0.7452], ["N", 0.1655, 0.26, 0.5214], ["Sr", 0.0135, 0.07, 0.6453], ["N", 0.629, 0.9687, 0.5007], ["O", 0.0741, 0.5763, 0.7121], ["O", 0.5941, 0.6969, 0.6659], ["Sr", 0.8516, 0.6226, 0.502], ["N", 0.6622, 0.3738, 0.9311], ["Sr", 0.7221, 0.4225, 0.5792], ["O", 0.5348, 0.3974, 0.5691], ["O", 0.961, 0.8676, 0.6363], ["O", 0.1928, 0.9823, 0.7801], ["N", 0.5069, 0.7047, 0.8834], ["O", 0.625, 0.7918, 0.5403], ["Si", 0.8317, 0.191, 0.5173], ["Si", 0.293, 0.2224, 0.5273], ["N", 0.1138, 0.6519, 0.9665], ["Si", 0.0593, 0.133, 0.9449], ["N", 0.4698, 0.7811, 0.9548], ["O", 0.4297, 0.718, 0.7254], ["Si", 0.1689, 0.7318, 0.9328], ["O", 0.5626, 0.4252, 0.7691], ["O", 0.4323, 0.7854, 0.6223], ["N", 0.8958, 0.8301, 0.7038], ["N", 0.2242, 0.1133, 0.8381], ["O", 0.9181, 0.942, 0.4565], ["Si", 0.4558, 0.3113, 0.5874], ["O", 0.2194, 0.1993, 0.7689], ["O", 0.293, 0.6841, 0.9182], ["N", 0.5133, 0.2365, 0.9682], ["O", 0.6619, 0.8384, 0.8487]]}, "definitions": "The barrier for holes is the channel's valence edge less the insulator's, and that for electrons is the insulator's conduction edge less the channel's. By our own rule, the glass's valence edge passes over one filled level for every 20 anions, which in oxides usually puts it 0.2 to 0.7 eV under the highest, and with nitrogen can put it further. Its conduction edge passes over up to as many empty levels that are spread over fewer than ten atoms.", "notes_on_the_results": {"caveats": ["The channel has next to no gap in this calculation, and any that the real one has would lower the barrier for electrons."]}, "run_times": ["r²SCAN and HSE06 on the channel's crystal in our DFT code (8 atoms): 296 s on 16 vCPUs (Intel Xeon).", "melt, quench and vibrations of the glass with PET-MAD, 6 runs (115 atoms): 3,086 to 3,284 s each on 4 vCPUs (AMD EPYC).", "r²SCAN relaxation of the glass in our DFT code, 6 runs (115 atoms): 226 to 850 s each on 16 vCPUs (AMD EPYC, Intel Xeon).", "levels of the glass in our DFT code, once with HSE06 and twice with dielectric-dependent PBE0, 6 runs (115 atoms): 249 to 459 s each on 16 vCPUs (AMD EPYC, Intel Xeon).", "melt and quench of the insulator on the channel with PET-MAD, 10 runs (285 atoms): 802 to 4,012 s each on 16 vCPUs (AMD EPYC, Intel Xeon).", "r²SCAN relaxation of the stack in our DFT code, 10 runs (285 atoms): 461 to 1,709 s each on 16 vCPUs (AMD EPYC, Intel Xeon)."]}